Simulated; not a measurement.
{"formula": "ScPt2In", "space_group": "Fm-3m", "property": "phonon-limited electrical resistivity", "method": {"name": "An attempt at harmonic phonons and their coupling to the electrons by linear response in PBEsol, with spin–orbit coupling", "program": "dft", "known_error": "In our tests on 16 heavy metals it gave 0.6 to 1.3 times the measured resistivities, and typically 0.85 times."}, "notes": ["The second relaxation has no spin–orbit coupling.", "It's in PBEsol since we don't run r²SCAN's linear response with spin–orbit coupling.", "The remaining notes are on the crystal's structure and ground state.", "A real form can lie above another if it is made at high pressure or temperature. DFT can also misrank two forms, as r²SCAN puts rutile above anatase, and hcp Co above bcc."], "values": {"resistivity_300K_microohm_cm": null}, "structure": {"cell": {"a": 6.547}, "sites": [["Sc", "4a", 0, 0, 0], ["Pt", "8c", 0.25, 0.25, 0.25], ["In", "4b", 0.5, 0.5, 0.5]], "relaxed_in": "r²SCAN", "starting_structure": "a calculated one from the Materials Project"}, "ground_state": {"method": "r²SCAN", "program": "dft", "energy_above_hull_meV_per_atom": 12, "magnetic_order": "none"}, "notes_on_the_results": {"notes": ["No value is given. In PBEsol it has an imaginary harmonic phonon, of 2.5i meV at q = (0.67, 0.67, 0) in the reciprocal axes of the cell that is given. The crystal may distort, or be held by its atoms' own motion, or the functional may be wrong. A mode this small can also come from too few k-points. In that phonon, Pt has 66% of the atoms' mean square displacement, In 21% and Sc 13%. Of the mean square motion between Pt and its nearest neighbours (In and Sc), 3% is along the bonds and the rest across them. For the linear response, the crystal was first relaxed again in PBEsol, where its volume is 1.9% smaller.", "The remaining notes are on the crystal's structure and ground state.", "The crystal lies 12 meV per atom above another structure of this formula, one from our own calculations in space group Pmma."]}, "run_times": {"this_property": ["PBEsol single point (4 atoms, 5×5×5 k-mesh): 3 s on 4 vCPUs (Intel Xeon Platinum 8488C).", "PBEsol relaxation, 2 runs (4 atoms, 4 steps): 9 s (8×8×8 k-mesh) and 11 s (15×15×15 k-mesh) on 4 vCPUs (Intel Xeon).", "PBEsol+SOC DFPT electron–phonon coupling with its ground state, Boltzmann resistivity and Eliashberg equations, stopped early after an imaginary phonon (4 atoms, 9×9×9 k-mesh, 3×3×3 q-mesh): 52 s on 60 vCPUs (AMD EPYC).", "Together these used 54 vCPU-minutes."]}}